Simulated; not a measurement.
{"property": "migration barrier of a dopant or an impurity", "host": "BeO", "host_structure": "wurtzite", "guest": "B", "defect": "interstitial B", "charge": 3, "unpaired_electrons": 0, "choice_of_charge": "A rough first look in r²SCAN tried the charges +3, +1 and −1. This one was taken as the lowest of those over part of the gap. It needn't be the stable one at a given Fermi level.", "definition": "The highest point of the lowest path that was found on which the guest can travel without end in at least one direction, counted from the defect's lowest form (a form is a relaxed local minimum), at a fixed charge and spin. As for diffusion in equilibrium, the path needn't pass through that form, though a guest that starts there has to get out of it first. The guest may take a host atom's site while that atom stays beside it (within 3.3 Å for the lowest form, unless the path has a lower one, and about 4.6 Å on the way, or 0.3 Å more in the larger cell). It leaves out the energy to form the defect, and any trapping at others.", "method": "Plane-wave PAW DFT in our DFT code, on the host's r²SCAN lattice, with the supercell fixed and all atoms free. Forms were relaxed from many starts and joined by climbing-image elastic bands, in r²SCAN at 420 eV, in 144 sites with one mean-value k-point. The search then went on from its low forms and hops in 432 sites with the Γ point. In all it took 160 relaxations and 135 bands in r²SCAN. r²SCAN's barrier is from single points on the deciding structures, at 520 eV with one mean-value k-point. HSE06's adds to each of those the change from r²SCAN to HSE06 in the 144-site cell, where both relaxed the forms and the bands. HSE06 had no search of its own. The barrier has no spin polarisation. Single points at 420 eV, with the searches' k-points, then tested the lowest form and the highest saddle against r²SCAN's triplet and, if that lay under 2.5 eV above, against a start with opposite spins. Warnings about magnetism can come from those. A charged cell has a uniform background, and no correction, which would nearly cancel in a barrier. There is no zero-point, thermal, spin–orbit or added dispersion term.", "known_errors": "Against measured barriers of interstitials, r²SCAN missed 13 in covalent semiconductors, mostly silicon, by 0.11 eV on average (at worst 0.75 too low); 5 of H, Li and He in TiO₂, SnO₂ and In₂O₃ by 0.42 eV on average (at worst 1.15 too low); and 10 loosely measured ones, most in nitrides, by 0.43 eV on average (at worst 1.15 too low). HSE06 did about as well. None was of a halogen or in HfO₂, ZrO₂ or Al₂O₃, and a measured barrier can include trapping or be along a harder direction. The search can miss a lower form or path. A second one, with other random starts and twice the effort, moved 3 of 97 barriers by over 0.1 eV. VASP, on the same structures, came within 0.02 eV of 18 r²SCAN barriers of closed-shell defects in hosts with a gap, on average, and 0.11 at worst.", "doubts": ["Some of these results are doubtful; see the notes after them."], "migration_barrier_eV": {"r2SCAN": 1.81, "HSE06": 1.77}, "r2SCAN_barrier_is_for_travel": "in all three dimensions", "directions": {"about": "These are r²SCAN's as relaxed, and those by extent count from form A. Directions and planes are in the conventional cell, and stand for their equivalents, which together may span more dimensions than one path does. All but the lowest had a lighter search, and so are upper bounds.", "r2SCAN_barriers_by_extent_of_travel_eV": {"in all three dimensions": 1.81}, "if_it_never_rests_on_a_host_site": {"r2SCAN_barrier_eV": 0.99, "from_a_form_whose_r2SCAN_energy_is_eV": 0.83, "which_is": "B 0.9 Å from a site of Be, with a displaced Be atom 2.2 Å from it. Nearest to the guest are 4 O at 1.46 to 1.52 Å."}}, "path": {"about": "Structures and energies here are r²SCAN's as relaxed, before the final single points, and energies count from form A. A letter stands for all of a form's copies by symmetry, and a hop may be taken either way. Up to five of the lowest forms are listed, with those on the path. Other atoms than those named may lie well off their sites.", "forms": {"A": {"r2SCAN_energy_eV": 0.0, "is": "B on a site of Be, with a displaced Be atom 4.2 Å from it. Nearest to the guest are 4 O at 1.49 to 1.52 Å."}, "B": {"r2SCAN_energy_eV": 0.03, "is": "B on a site of Be, with a displaced Be atom 4.2 Å from it. Nearest to the guest are 4 O at 1.49 to 1.52 Å."}, "C": {"r2SCAN_energy_eV": 0.08, "is": "B on a site of Be, with a displaced Be atom 3.9 Å from it. Nearest to the guest are 4 O at 1.49 to 1.52 Å."}, "D": {"r2SCAN_energy_eV": 0.16, "is": "B on a site of Be, with a displaced Be atom 3.7 Å from it. Nearest to the guest are 4 O at 1.48 to 1.52 Å."}, "E": {"r2SCAN_energy_eV": 0.36, "is": "B on a site of Be, with a displaced Be atom 2.7 Å from it. Nearest to the guest are 4 O at 1.48 to 1.53 Å."}, "F": {"r2SCAN_energy_eV": 0.37, "is": "B on a site of Be, with a displaced Be atom 2.2 Å from it. Nearest to the guest are 4 O at 1.46 to 1.55 Å."}, "G": {"r2SCAN_energy_eV": 0.37, "is": "B on a site of Be, with a displaced Be atom 2.0 Å from it. Nearest to the guest are 4 O at 1.44 to 1.52 Å and 1 Be at 2.01 Å."}, "H": {"r2SCAN_energy_eV": 0.39, "is": "B on a site of Be, with a displaced Be atom 3.3 Å from it. Nearest to the guest are 4 O at 1.49 to 1.55 Å."}, "I": {"r2SCAN_energy_eV": 0.72, "is": "B on a site of Be, with a displaced Be atom 2.2 Å from it. Nearest to the guest are 4 O at 1.44 to 1.54 Å."}, "J": {"r2SCAN_energy_eV": 0.8, "is": "B on a site of Be, with a displaced Be atom 2.1 Å from it. Nearest to the guest are 4 O at 1.43 to 1.62 Å."}, "K": {"r2SCAN_energy_eV": 0.83, "is": "B 0.9 Å from a site of Be, with a displaced Be atom 2.2 Å from it. Nearest to the guest are 4 O at 1.46 to 1.52 Å."}, "L": {"r2SCAN_energy_eV": 1.0, "is": "B 0.7 Å from a site of Be, with a displaced Be atom 1.8 Å from it. Nearest to the guest are 3 O at 1.33 to 1.40 Å and 1 Be at 1.83 Å."}}, "hops": [{"hop": 1, "between": ["F", "E"], "largest_moves": "Be by 0.9 Å, Be by 0.9 Å and Be by 0.8 Å", "r2SCAN_energies_along_it_eV": [0.37, 0.48, 0.49, 0.53, 0.43, 0.36]}, {"hop": 2, "between": ["F", "C"], "largest_moves": "Be by 1.5 Å and Be by 1.2 Å", "r2SCAN_energies_along_it_eV": [0.37, 0.46, 0.52, 0.62, 0.5, 0.18, 0.08]}, {"hop": 3, "between": ["C", "D"], "largest_moves": "Be by 0.7 Å and Be by 0.6 Å", "r2SCAN_energies_along_it_eV": [0.08, 0.1, 0.15, 0.19, 0.16]}, {"hop": 4, "between": ["D", "A"], "largest_moves": "Be by 0.8 Å and Be by 0.6 Å", "r2SCAN_energies_along_it_eV": [0.16, 0.18, 0.11, 0.03, 0.0]}, {"hop": 5, "between": ["A", "B"], "largest_moves": "Be by 1.5 Å and Be by 1.4 Å", "r2SCAN_energies_along_it_eV": [0.0, 0.15, 0.38, 0.23, 0.12, 0.03]}, {"hop": 6, "between": ["I", "B"], "largest_moves": "Be by 1.6 Å and Be by 1.3 Å", "r2SCAN_energies_along_it_eV": [0.72, 0.86, 0.9, 0.73, 0.24, 0.03]}, {"hop": 7, "between": ["I", "J"], "largest_moves": "Be by 0.7 Å", "r2SCAN_energies_along_it_eV": [0.72, 0.76, 0.86, 0.84, 0.8]}, {"hop": 8, "between": ["K", "J"], "largest_moves": "B by 0.8 Å", "r2SCAN_energies_along_it_eV": [0.83, 0.84, 0.98, 0.88, 0.8]}, {"hop": 9, "between": ["L", "K"], "largest_moves": "B by 1.6 Å, Be by 1.4 Å and Be by 1.1 Å", "r2SCAN_energies_along_it_eV": [1.0, 1.68, 1.81, 1.35, 1.33, 1.36, 1.13, 0.84, 0.83], "is_the_highest": true}], "a_sequence_of_hops_that_repeats": [1, 2, 3, 4, 5, 6, 7, 8, 9, 9, 8, 7, 6, 5, 4, 3, 2, 1], "at_the_highest_saddle": "Nearest to the guest are 3 O at 1.38 to 1.51 Å, 1 O at 1.84 Å and 3 Be at 2.01 to 2.08 Å."}, "r2SCAN_as_relaxed_by_sites_in_the_supercell_eV": {"144": 1.49, "432": 1.81, "144, for the larger cell's form and saddle": 1.84}, "structures": {"about": "The cells are the host's r²SCAN ones. The atoms are those within 4.5 Å of the guest, in Å from it, as r²SCAN relaxed them. The saddle needn't lie beside the lowest form.", "space_group": "P6_3mc (186)", "conventional_cell_ang": [[2.69, 0.0, 0.0], [-1.345, 2.33, 0.0], [0.0, 0.0, 4.37]], "supercell_ang": [[0.0, 13.979, 0.0], [-12.106, 6.99, 0.0], [0.0, 0.0, 17.479]], "lowest_form": ["B 0.00 0.00 0.00", "O 0.00 0.01 1.49", "O 1.22 -0.70 -0.53", "O -1.23 -0.72 -0.49", "O -0.02 1.42 -0.53", "Be -1.33 -0.84 -2.11", "Be 1.37 -0.79 2.16", "Be 0.00 1.59 2.16", "Be -1.39 -0.80 2.17", "Be 0.02 1.55 -2.21", "Be 2.70 0.03 -0.01", "Be 1.32 -2.36 0.00", "Be 1.38 2.34 0.00", "Be -1.38 2.34 0.02", "Be 1.34 -0.78 -2.24", "Be -2.73 0.03 0.03", "Be -1.34 -2.38 0.02", "O -0.07 0.01 -2.80", "O 2.68 0.00 1.62", "O 1.33 -2.32 1.62", "O 1.34 2.33 1.62", "O 2.68 1.56 -0.56", "O -1.35 -2.33 1.63", "O -1.35 2.33 1.63", "O -2.70 0.00 1.64", "O -0.01 -3.11 -0.55", "O -2.71 1.58 -0.50", "O -2.65 0.02 -2.59", "Be 2.69 1.56 2.17", "Be -0.01 -3.12 2.18", "O 2.66 0.00 -2.74", "Be -2.71 1.56 2.18", "Be 2.70 1.56 -2.21", "O 1.33 -2.31 -2.74", "Be -2.77 1.60 -2.08", "O -1.35 -2.32 -2.72", "Be 0.00 -3.13 -2.20", "O 1.32 2.32 -2.74", "O -1.37 2.24 -2.79", "O 1.33 -0.77 3.78", "O -0.01 1.55 3.79", "O -1.35 -0.77 3.79", "O 4.00 -0.77 -0.56", "O 2.66 -3.08 -0.56", "O -1.34 3.85 -0.58", "O 1.33 3.86 -0.56", "O -2.68 -3.08 -0.55", "O -4.02 -0.77 -0.55", "Be -1.82 0.55 -3.74", "Be -0.01 0.00 4.34", "Be 0.13 0.01 -4.47"], "highest_saddle": ["B 0.00 0.00 0.00", "O 0.60 -0.72 1.01", "O 0.62 0.68 -1.10", "O -0.68 1.15 0.69", "O -0.67 -1.33 -1.08", "Be 0.75 0.87 1.64", "Be 0.71 -0.80 -1.73", "Be -0.86 1.66 -0.90", "Be -0.84 -1.62 1.54", "Be -2.18 -0.73 -0.74", "O -2.14 -0.81 0.92", "O -2.13 0.81 -1.34", "Be 2.03 1.60 -0.70", "Be -2.16 0.71 1.46", "O 1.97 1.59 0.94", "O 2.02 -1.56 -1.40", "Be 2.02 -1.57 1.45", "Be -0.72 -3.07 -0.69", "O -0.74 -3.08 0.93", "O 0.62 0.83 3.16", "O -0.74 3.14 -1.30", "O 3.29 -0.75 0.89", "O 0.61 -0.76 -3.36", "Be 3.33 -0.75 -0.77", "O -0.75 -1.53 3.12", "O 3.30 0.80 -1.29", "Be -0.81 -1.54 -3.23", "Be 3.34 0.80 1.46", "O 1.95 -3.07 0.89", "Be 1.97 -3.09 -0.76", "Be 0.61 0.85 -3.60", "Be -2.13 0.81 -2.98", "O -2.07 0.80 3.07", "Be 0.61 -0.77 3.67", "Be -0.73 3.44 1.54", "O -3.40 1.57 0.89", "O 1.94 3.10 -1.28", "Be -3.47 1.60 -0.76", "O -0.76 1.59 -3.50", "O 1.95 -1.52 3.08", "O -3.44 -1.53 -1.30", "Be 1.98 3.17 1.47", "Be 0.62 3.92 -0.76", "Be 2.14 -1.63 -3.03", "O 0.61 3.91 0.90", "Be -0.75 1.59 3.66", "O 0.60 -3.82 -1.29", "Be -3.49 -1.57 1.46", "O -2.11 -0.74 -3.50", "Be 0.62 -3.87 1.46", "Be -2.10 -0.76 3.66", "O 1.98 1.58 -3.50", "Be -0.74 3.17 -2.98", "O -0.73 3.13 3.07", "Be 1.99 1.60 3.68"]}, "notes_on_the_results": {"doubts": ["r²SCAN's barrier changed by +0.32 eV from the smaller supercell to the larger, so it may not be converged in the cell's size."]}, "warnings_in_any_run_including_those_set_aside": {"cutoff_below_recommended": "The cutoff of 420 eV is below the recommended 500 eV.", "lost_moment": "An atom or the cell lost its initial magnetic moment.", "changed_spin": "The magnetic moment of an atom or the cell changed by 0.1 Bohr magnetons between two SCF runs.", "neb_end_point": "The last end point is at least 0.015 eV higher than another geometry on the same side of the energy maximum, so the barrier from this end point is underestimated."}, "run_times": ["a first look at one charge, with several r²SCAN relaxations side by side, in our DFT code (145 atoms): 369 s on 16 vCPUs (AMD EPYC).", "a stretch of the search, which is many r²SCAN relaxations and elastic bands, in our DFT code, 4 runs (145 to 433 atoms): 2,057 to 6,248 s each on 16 vCPUs (AMD EPYC).", "r²SCAN single point, in our DFT code, 2 runs (145 atoms): 20 to 26 s each on 16 vCPUs (AMD EPYC).", "r²SCAN single point, at the higher cutoff and on the finer mesh, in our DFT code, 6 runs (433 atoms): 65 to 98 s each on 16 vCPUs (AMD EPYC).", "relaxations in r²SCAN and then in HSE06, in our DFT code, 3 runs (145 atoms): 66 to 101 s each on 16 vCPUs (AMD EPYC).", "elastic bands in r²SCAN and then in HSE06, with their ends' relaxations, in our DFT code, 3 runs (145 atoms): 272 to 388 s each on 16 vCPUs (AMD EPYC).", "HSE06 single point, in our DFT code (145 atoms): 47 s on 16 vCPUs (AMD EPYC).", "r²SCAN single points that test a closed shell against spin-polarised states, in our DFT code, 3 runs (145 to 433 atoms): 47 to 170 s each on 16 vCPUs (AMD EPYC)."]}